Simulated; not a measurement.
{"formula": "C14H15N5O4", "space_group": "P-1", "property": "spin–orbit splittings at the band edges", "method": {"name": "r²SCAN with spin–orbit coupling", "program": "dft", "known_error": "In our tests on 11 semiconductors with no atom heavier than tellurium, r²SCAN's split-off energies were typically 5% under the measured ones (in Carrier and Wei, arXiv:cond-mat/0403409), while its gaps are usually too narrow, and its spin splittings have had only one test against measurement (Sakano et al., arXiv:1205.3005)."}, "notes": ["The bands, and so the gap, were made self-consistent with spin–orbit coupling, with no atom moved.", "The crystal has an inversion, which with time reversal keeps every level twofold, so no band's spins are split.", "Coordinates of k are in the reciprocal axes of the conventional cell."], "caution": "The crystal's structure or ground state is in some doubt; see the notes after the results.", "structure": {"cell": {"a": 4.273, "b": 12.724, "c": 13.041, "alpha": 84.15, "beta": 88.78, "gamma": 84.43}, "sites": [["C", "2i", 0.0459, 0.1578, 0.0234], ["C", "2i", 0.094, 0.5842, 0.3065], ["C", "2i", 0.1346, 0.2862, 0.264], ["C", "2i", 0.2966, 0.2331, 0.4903], ["C", "2i", 0.2787, 0.9298, 0.683], ["C", "2i", 0.2887, 0.2984, 0.9282], ["C", "2i", 0.3108, 0.6239, 0.2288], ["C", "2i", 0.3303, 0.9036, 0.5839], ["C", "2i", 0.351, 0.405, 0.9192], ["C", "2i", 0.3636, 0.1979, 0.3033], ["C", "2i", 0.3765, 0.7302, 0.219], ["C", "2i", 0.388, 0.3461, 0.4883], ["C", "2i", 0.4274, 0.2306, 0.8583], ["C", "2i", 0.4507, 0.5572, 0.158], ["H", "2i", 0.0274, 0.5038, 0.3035], ["H", "2i", 0.0439, 0.8705, 0.0454], ["H", "2i", 0.0817, 0.7096, 0.6899], ["H", "2i", 0.0412, 0.2357, 0.4867], ["H", "2i", 0.1276, 0.8482, 0.9146], ["H", "2i", 0.0823, 0.2793, 0.1839], ["H", "2i", 0.2385, 0.3606, 0.2687], ["H", "2i", 0.2652, 0.1113, 0.0477], ["H", "2i", 0.2434, 0.4565, 0.9739], ["H", "2i", 0.2301, 0.935, 0.5106], ["H", "2i", 0.266, 0.7835, 0.2716], ["H", "2i", 0.296, 0.4795, 0.564], ["H", "2i", 0.3668, 0.1885, 0.5634], ["H", "2i", 0.3853, 0.1478, 0.8644], ["H", "2i", 0.4006, 0.4749, 0.1626], ["O", "2i", 0.0334, 0.0276, 0.8035], ["O", "2i", 0.1163, 0.9402, 0.3558], ["O", "2i", 0.0933, 0.2682, 0.0055], ["O", "2i", 0.4141, 0.6179, 0.5729], ["N", "2i", 0.0253, 0.358, 0.6244], ["N", "2i", 0.0534, 0.0105, 0.7131], ["N", "2i", 0.2365, 0.4036, 0.5579], ["N", "2i", 0.4397, 0.1782, 0.4065], ["N", "2i", 0.467, 0.8678, 0.7521]], "relaxed_in": "r²SCAN+rVV10", "starting_structure": "a measured one from the Crystallography Open Database"}, "values": {"r²SCAN_gap_without_the_coupling_eV": 1.23, "r²SCAN_gap_with_the_coupling_eV": 1.23, "valence_top_at": "zone-boundary point k = (0.5, 0, 0)", "conduction_bottom_at": "zone-boundary point k = (0.5, 0.5, 0)", "valence_spin_splitting_meV": 0, "valence_spin_splitting_coefficient_α_eV_Å": 0, "conduction_spin_splitting_meV": 0, "conduction_spin_splitting_coefficient_α_eV_Å": 0}, "ground_state": {"method": "r²SCAN+rVV10", "program": "dft", "energy_above_hull_meV_per_atom": 326, "magnetic_order": "none"}, "notes_on_the_results": {"notes": ["Without the coupling, neither edge is a threefold level that lies clear of the other bands, so no split-off energy is given.", "The remaining notes are on the crystal's structure and ground state.", "In our tests on crystals of molecules, so narrow a gap in r²SCAN+rVV10 was typically 25 to 40% narrower than HSE06's, which may itself be too narrow."]}, "run_times": {"this_property": ["r²SCAN single point, 2 runs (76 atoms): 17 s (16 k-points) and 60 s (64 k-points) on 16 vCPUs (Intel Xeon).", "r²SCAN single point with band energies, 2 runs (76 atoms, 16 k-points): 18 s (bands at 46 k-points) and 20 s (bands at 94 k-points) on 16 vCPUs (AMD EPYC).", "r²SCAN+SOC single point with band energies (76 atoms, 16 k-points, with a search for the band edges over many further k-points): 41 s on 16 vCPUs (Intel Xeon).", "Together these used 42 vCPU-minutes."]}}